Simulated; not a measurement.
{"formula": "C4N4Te", "space_group": "P2_12_12_1", "property": "orbital make-up of the electronic states", "method": {"name": "r²SCAN+rVV10, with Löwdin's projections of the states", "program": "our DFT code", "known_error": "In our tests on 61 crystals, our DFT code and VASP agreed within 0.05 eV on a centre and 1 point on a share nine times in ten, but another choice of orbitals often changes a share by 10 to 60% of itself, and typically moves a centre by 0.1 eV, or by 0.3 for an early metal's d and 0.7 for a metal's p."}, "notes": ["Our DFT code projects the states on free atoms' orbitals, made orthogonal by Löwdin's method, and our own script averages over energy, so counts and shares are approximate.", "A shell's centre is the mean energy of the middle 80% of its filled states, over all its element's atoms, and its marks are the means around their 10% and 90% points. Its count includes its share of the bonds, so a formally empty shell has one too.", "Energies are from the valence-band top, and states are counted down to −12 eV, or −17 for Te 5s. A shell may have gaps between its marks, so its centre is a mean and needn't be a level. Weight in a distant band can pull a mark far out, and the centre too.", "The shares of the highest filled and the lowest empty state are means over any states that are degenerate with them. Those within 0.3 eV can differ, since a flatter band nearby can outweigh that state.", "The rest of the states lies in shells that aren't named, such as most elements' outer s, or in no orbital, as between the atoms.", "These states are calculated without spin–orbit coupling, which would split Te 5p."], "caution": "Some of these results are doubtful; see the notes after them.", "values": {"filled_shells": {"C 2p": {"electrons_per_atom": 2.4, "centre_eV": -5.57, "lower_mark_eV": -10.8, "upper_mark_eV": -2.1}, "N 2p": {"electrons_per_atom": 3.6, "centre_eV": -3.49, "lower_mark_eV": -7.0, "upper_mark_eV": -1.5}, "Te 5s": {"electrons_per_atom": 1.7, "centre_eV": -9.36, "lower_mark_eV": -13.3, "upper_mark_eV": -3.0}, "Te 5p": {"electrons_per_atom": 2.9, "centre_eV": -2.49, "lower_mark_eV": -6.5, "upper_mark_eV": -0.2}}, "shares_within_0.3_eV_of_the_valence_band_top_percent": {"Te 5p": 65, "C 2p": 19, "N 2p": 15, "the rest": 1}, "shares_within_0.3_eV_of_the_conduction_band_bottom_percent": {"N 2p": 60, "C 2p": 21, "Te 5p": 15, "the rest": 5}, "shares_of_the_highest_filled_state_percent": {"Te 5p": 79, "C 2p": 13, "N 2p": 7, "the rest": 1}, "shares_of_the_lowest_empty_state_percent": {"N 2p": 63, "C 2p": 23, "Te 5p": 9, "the rest": 5}}, "structure": {"cell": {"a": 5.932, "b": 7.63, "c": 12.539}, "sites": [["C", "4a", -0.0026, 0.089, 0.0847], ["C", "4a", 0.0046, 0.7053, 0.1001], ["C", "4a", 0.171, 0.8109, 0.1511], ["C", "4a", 0.1684, 1.0014, 0.1445], ["N", "4a", 0.1328, 0.1191, 0.4389], ["N", "4a", 0.1465, 0.6521, 0.4642], ["N", "4a", 0.166, 0.2608, 0.7048], ["N", "4a", 0.1719, 0.9141, 0.6931], ["Te", "4a", 0.0422, 0.5781, 0.7316]], "relaxed_in": "r²SCAN+rVV10", "starting_structure": "a measured one from the Crystallography Open Database"}, "ground_state": {"method": "r²SCAN+rVV10", "program": "our DFT code", "energy_above_hull_meV_per_atom": 544, "magnetic_order": "none"}, "notes_on_the_results": {"notes": ["What a shell has below the lowest energy that is counted, as in the 2s bands of N, O and F, is left out, so its count can be short. That limit may run through a band here, so the marks and centres of C 2p may depend on it.", "The remaining notes are on the crystal's structure and ground state.", "Its volume ends 6% smaller than in the measured structure from which it began. The calculation leaves out thermal and zero-point expansion.", "In our tests on crystals of molecules, so narrow a gap in r²SCAN+rVV10 was typically 25 to 40% narrower than HSE06's, which may itself be too narrow."]}, "run_times": {"this_property": ["Our DFT code, r²SCAN+rVV10 single point with density of states (36 atoms, 60 k-points, 400-point k-mesh for the density of states): 2.4 min on 16 vCPUs (Intel Xeon)."]}}